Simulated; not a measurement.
{"formula": "Yb3SbIBr2", "space_group": "P4/mmm", "property": "electric field gradients and quadrupole couplings", "method": {"name": "r²SCAN+rVV10", "program": "dft", "known_error": "In our tests on 74 crystals, 83 quadrupole couplings of various elements lay typically 10% from the measured ones, and within 25% four times in five, though small ones can be far off."}, "notes": ["The gradients are for atoms at rest. Vzz is the tensor's principal value of largest size. A coupling is the size of eQVzz/h, for the isotope's tabulated quadrupole moment Q (Stone, IAEA, INDC(NDS)-0833, 2021). A site's number counts its element's sites in the structure's order.", "Spin–orbit coupling is left out, which can move the gradients at and beside Yb, Sb and I. In our tests it moved some heavy elements' by next to nothing, and Bi's in Bi₂Se₃ by over half.", "The remaining notes are on the crystal's structure and ground state.", "r²SCAN binds trivalent Yb too weakly, by about 0.6 eV for each Yb atom beyond its usual error, and divalent YbCl₂ by 0.4, in our tests against measurement."], "caution": "Some of these results are doubtful; see the notes after them.", "values": {"sites": {"Yb1": {"Vzz_1e21_V_per_m2": null}, "Yb2": {"Vzz_1e21_V_per_m2": null}, "Sb": {"Vzz_1e21_V_per_m2": -2.68, "asymmetry": 0.0, "isotope": "121Sb", "quadrupole_coupling_size_MHz": 35.1, "highest_NQR_line_MHz": 10.5}, "I": {"Vzz_1e21_V_per_m2": -15.6, "asymmetry": 0.0, "isotope": "127I", "quadrupole_coupling_size_MHz": 259, "highest_NQR_line_MHz": 77.8}, "Br": {"Vzz_1e21_V_per_m2": -12.7, "asymmetry": 0.09, "Vzz_axis": "at right angles to c", "isotope": "79Br", "quadrupole_coupling_size_MHz": 94.7, "highest_NQR_line_MHz": 47.4}}}, "structure": {"cell": {"a": 6.124, "c": 5.974}, "sites": [["Yb", "1a", 0, 0, 0], ["Yb", "2e", 0, 0.5, 0.5], ["Sb", "1b", 0, 0, 0.5], ["I", "1d", 0.5, 0.5, 0.5], ["Br", "2f", 0, 0.5, 0]], "relaxed_in": "r²SCAN+rVV10", "starting_structure": "a calculated one from the Open Quantum Materials Database"}, "ground_state": {"method": "r²SCAN+rVV10", "program": "dft", "energy_above_hull_meV_per_atom": 27, "magnetic_order": "none"}, "notes_on_the_results": {"notes": ["In 10²¹ V/m², Vzz comes out as −25.1 (asymmetry 0.00) at Yb1 and −16.6 (asymmetry 0.11) at Yb2. That isn't given as a value, since the f shell may be partly filled, and this calculation can't be relied on for which of its orbitals are filled.", "Among the atoms of Br, Vzz lies along 2 different directions.", "By Löwdin's projections, Br's p orbital along the axis of Vzz holds 1.83 electrons, and the two across it 1.75 each on average. These counts move charge from anions to cations, so they compare only between sites with like neighbours, and to about 0.03 electron. In our tests an imbalance of under 0.2 electron followed the gradient poorly.", "At Sb and I, a coarser mesh of k-points may change the gradient by up to a quarter, or by 0.04 × 10²¹ V/m² where it is small.", "The remaining notes are on the crystal's structure and ground state.", "r²SCAN puts ytterbium's filled 4f states too high, which often closes a gap. In that functional the crystal's electrons nearly fill whole bands, so the real one may well be a semiconductor.", "Spin–orbit coupling takes the ground state's density of states at the Fermi level from 0.10 to 5.33 per eV per atom. So large a change may come from a sharp peak, and is then unreliable."]}, "run_times": {"this_property": ["r²SCAN+rVV10 single point with electric field gradients, 2 runs (7 atoms): 18 s (864 k-points) and 25 s (1,764 k-points) on 16 vCPUs (Intel Xeon).", "r²SCAN+rVV10 single point (7 atoms, 384 k-points): 49 s on 4 vCPUs (Intel Xeon).", "Together these used 15 vCPU-minutes."]}}